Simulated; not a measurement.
{"property": "migration barrier of a dopant or an impurity", "host": "SrTiO3", "host_structure": "tetragonal", "guest": "Co", "defect": "interstitial Co", "charge": 3, "unpaired_electrons": 2, "choice_of_charge": "A rough first look in r²SCAN tried the charges +3, +2, +1 and 0, and set aside 0, for which it had no lowest form that held its carriers. This one was taken as the lowest of the rest over part of the gap. It needn't be the stable one at a given Fermi level.", "definition": "The highest point of the lowest path that was found on which the guest can travel without end in at least one direction, counted from the defect's lowest form (a form is a relaxed local minimum), at a fixed charge and spin. As for diffusion in equilibrium, the path needn't pass through that form, though a guest that starts there has to get out of it first. The guest may take a host atom's site while that atom stays beside it (within 3.3 Å for the lowest form, unless the path has a lower one, and about 4.7 Å on the way, or 0.3 Å more in the larger cell). It leaves out the energy to form the defect, and any trapping at others.", "method": "Plane-wave PAW DFT in our DFT code, on the host's r²SCAN lattice, with the supercell fixed and all atoms free. Forms were relaxed from many starts and joined by climbing-image elastic bands, in r²SCAN at 420 eV, in 80 sites with one mean-value k-point. The search then went on from its low forms and hops in 270 sites with one mean-value k-point. In all it took 283 relaxations and 222 bands in r²SCAN. r²SCAN's barrier is from single points on the deciding structures, at 520 eV with 2×2×2 k-points. HSE06's adds to each of those the change from r²SCAN to HSE06 in the 80-site cell, where both relaxed the forms and the bands. HSE06 had no search of its own. The number of unpaired electrons was held, and a path on which it changes could be lower. A charged cell has a uniform background, and no correction, which would nearly cancel in a barrier. There is no zero-point, thermal, spin–orbit or added dispersion term.", "known_errors": "Against measured barriers of interstitials, r²SCAN missed 13 in covalent semiconductors, mostly silicon, by 0.11 eV on average (at worst 0.75 too low); 5 of H, Li and He in TiO₂, SnO₂ and In₂O₃ by 0.42 eV on average (at worst 1.15 too low); and 10 loosely measured ones, most in nitrides, by 0.43 eV on average (at worst 1.15 too low). HSE06 did about as well. None was of a halogen or in HfO₂, ZrO₂ or Al₂O₃, and a measured barrier can include trapping or be along a harder direction. The search can miss a lower form or path. A second one, with other random starts and twice the effort, moved 3 of 97 barriers by over 0.1 eV. VASP, on the same structures, came within 0.02 eV of 18 r²SCAN barriers of closed-shell defects in hosts with a gap, on average, and 0.11 at worst.", "doubts": ["Some of these results are doubtful; see the notes after them."], "migration_barrier_eV": {"r2SCAN": 1.83, "HSE06": 1.89}, "r2SCAN_barrier_is_for_travel": "in all three dimensions, to within about 0.05 eV", "directions": {"about": "These are r²SCAN's as relaxed, and those by extent count from form A. Directions and planes are in the conventional cell, and stand for their equivalents, which together may span more dimensions than one path does. All but the lowest had a lighter search, and so are upper bounds.", "r2SCAN_barriers_by_extent_of_travel_eV": {"within the (0 0 1) plane": 1.83}}, "path": {"about": "Structures and energies here are r²SCAN's as relaxed, before the final single points, and energies count from form A. A letter stands for all of a form's copies by symmetry, and a hop may be taken either way. Up to five of the lowest forms are listed, with those on the path. Other atoms than those named may lie well off their sites.", "forms": {"A": {"r2SCAN_energy_eV": 0.0, "is": "Co between the sites. Nearest to the guest are 4 O at 1.80 Å."}, "B": {"r2SCAN_energy_eV": 0.04, "is": "Co between the sites. Nearest to the guest are 4 O at 1.80 Å."}, "C": {"r2SCAN_energy_eV": 0.07, "is": "Co between the sites. Nearest to the guest are 4 O at 1.80 Å."}, "D": {"r2SCAN_energy_eV": 1.48, "is": "Co between the sites. Nearest to the guest are 5 O at 1.81 to 1.95 Å."}, "E": {"r2SCAN_energy_eV": 1.52, "is": "Co between the sites. Nearest to the guest are 5 O at 1.81 to 1.95 Å."}, "F": {"r2SCAN_energy_eV": 1.56, "is": "Co between the sites. Nearest to the guest are 5 O at 1.81 to 1.95 Å."}, "G": {"r2SCAN_energy_eV": 1.65, "is": "Co between the sites. Nearest to the guest are 4 O at 1.77 to 1.84 Å."}, "H": {"r2SCAN_energy_eV": 1.69, "is": "Co between the sites. Nearest to the guest are 4 O at 1.77 to 1.84 Å."}}, "hops": [{"hop": 1, "between": ["C", "G"], "largest_moves": "Co by 1.0 Å", "r2SCAN_energies_along_it_eV": [0.07, 0.03, 0.15, 0.88, 1.83, 1.65], "is_the_highest": true, "its_moments_or_occupations_change_on_the_way": true}, {"hop": 2, "between": ["H", "F"], "largest_moves": "Co by 0.6 Å, O by 0.5 Å and O by 0.5 Å", "r2SCAN_energies_along_it_eV": [1.69, 1.7, 1.74, 1.56, 1.55]}], "a_sequence_of_hops_that_repeats": [1, 2, 2, 1], "at_the_highest_saddle": "Nearest to the guest are 4 O at 1.78 to 1.97 Å."}, "other_spins_with_energies_over_this_lowest_form": [{"unpaired_electrons": 4, "lowest_form_eV": {"r2SCAN": 1.08, "HSE06": 1.0}, "top_of_its_path_eV": {"r2SCAN": 1.78, "HSE06": 1.76}}], "r2SCAN_as_relaxed_by_sites_in_the_supercell_eV": {"80": 1.88, "270": 1.83, "80, for the larger cell's form and saddle": 1.91}, "structures": {"about": "The cells are the host's r²SCAN ones. The atoms are those within 4.5 Å of the guest, in Å from it, as r²SCAN relaxed them. The saddle needn't lie beside the lowest form.", "space_group": "I4/mcm (140)", "conventional_cell_ang": [[5.518, 0.0, 0.0], [0.0, 5.518, 0.0], [0.0, 0.0, 7.827]], "supercell_ang": [[-16.554, 0.0, 0.0], [0.0, 16.554, 0.0], [8.277, -8.277, -11.741]], "lowest_form": ["Co 0.00 0.00 0.00", "O 1.27 -1.27 -0.06", "O -1.27 1.27 0.12", "O -1.27 -1.27 -0.08", "O 1.27 1.27 0.13", "Sr 0.01 -0.01 2.54", "Sr 0.01 0.04 -2.57", "Ti -2.88 0.02 -0.08", "Ti 0.01 -2.89 -0.07", "Ti 0.01 2.89 -0.09", "Ti 2.89 0.01 -0.08", "O 0.01 2.62 -1.96", "O -0.01 -2.62 1.99", "O 2.71 0.12 -1.96", "O -2.74 0.12 -1.96", "O -2.73 -0.10 1.99", "O 2.76 -0.09 1.98", "O 0.02 -2.84 -1.95", "O 0.00 2.86 1.98", "O 4.07 -1.40 -0.08", "O 1.41 -4.07 0.10", "O -1.41 4.07 -0.09", "O -4.07 1.42 0.09", "O -4.09 -1.38 -0.07", "O -1.38 -4.09 0.08", "O 1.39 4.10 -0.07", "O 4.10 1.40 0.07", "Sr -2.76 -2.76 1.95", "Sr -2.74 2.77 1.95", "Sr 2.77 2.77 1.95", "Sr 2.78 -2.75 1.95", "O -1.40 -1.40 -3.92", "Sr -2.75 -2.76 -2.05", "O 1.40 1.41 3.93", "O -1.41 1.42 3.93", "O 1.41 -1.41 -3.94", "Sr 2.78 -2.75 -2.05", "Sr -2.76 2.79 -2.05", "Sr 2.79 2.79 -2.05"], "highest_saddle": ["Co 0.00 0.00 0.00", "O 0.77 -1.58 -0.33", "O -0.98 -0.16 1.53", "O -0.54 0.09 -1.75", "O 1.56 0.25 1.17", "Sr 1.15 2.14 -0.46", "Ti 0.84 -1.46 1.84", "O -1.99 1.63 -0.28", "Sr -2.29 -1.43 -0.41", "Ti 0.85 -1.26 -2.40", "Ti -1.99 1.62 1.61", "O 2.14 0.17 -2.18", "O -0.50 2.78 1.63", "O -0.46 -2.81 1.82", "Ti -1.96 1.59 -2.29", "O -0.68 -2.59 -2.45", "Sr 3.51 -1.19 -0.36", "O -0.55 2.92 -2.27", "O 0.81 -1.02 3.60", "O 2.32 -2.48 1.83", "O -3.57 0.28 1.59", "Sr 0.79 1.59 3.54", "O 3.61 1.68 -0.33", "O -3.32 0.09 -2.23", "O 2.25 3.03 1.64", "O 2.11 -2.62 -2.42", "Sr 0.76 -4.08 -0.37", "Sr -2.01 -1.24 3.58", "Ti 3.64 1.63 1.60", "O -1.92 1.42 3.58", "O 0.68 -1.00 -4.21", "O -1.94 -3.92 -0.30", "O 2.23 3.01 -2.39", "O -3.28 -2.53 1.68"]}, "notes_on_the_results": {"doubts": ["If the spin changes on the way, to 4 unpaired electrons, the barrier in HSE06 could be as low as 1.76 eV. The crossing between the spins wasn't calculated."]}, "warnings_in_any_run_including_those_set_aside": {"cutoff_below_recommended": "The cutoff of 420 eV is below the recommended 500 eV.", "changed_orbitals": "An atom's p, d or f electrons moved to other orbitals or atoms between two SCF runs.", "changed_spin": "The magnetic moment of an atom or the cell changed by 0.2 Bohr magnetons between two SCF runs.", "neb_electronic_states": "The barrier may be based on energies from two different electronic states.", "neb_end_point": "The last end point is at least 0.050 eV higher than another geometry on the same side of the energy maximum, so the barrier from this end point is underestimated.", "barrier_in_doubt": "The path is highest at an end point, so it has no barrier, to the accuracy of force_tolerance."}, "run_times": ["a first look at one charge, with several r²SCAN relaxations side by side, in our DFT code (81 atoms): 673 s on 16 vCPUs (AMD EPYC).", "a stretch of the search, which is many r²SCAN relaxations and elastic bands, in our DFT code, 12 runs (81 atoms): 2,029 to 8,449 s each on 16 vCPUs (AMD EPYC).", "r²SCAN single point, in our DFT code, 9 runs (81 atoms): 12 to 33 s each on 16 vCPUs (AMD EPYC).", "a stretch of the search, which is many r²SCAN relaxations and elastic bands, in our DFT code, 11 runs (271 atoms): 3,439 to 8,754 s each on 32 vCPUs (AMD EPYC).", "r²SCAN single point, at the higher cutoff and on the finer mesh, in our DFT code, 14 runs (271 atoms): 665 to 1,453 s each on 16 vCPUs (AMD EPYC).", "relaxations in r²SCAN and then in HSE06, in our DFT code, 5 runs (81 atoms): 215 to 338 s each on 16 vCPUs (AMD EPYC).", "elastic bands in r²SCAN and then in HSE06, with their ends' relaxations, in our DFT code, 9 runs (81 atoms): 1,499 to 3,757 s each on 16 vCPUs (AMD EPYC).", "HSE06 single point, in our DFT code, 2 runs (81 atoms): 138 to 170 s each on 16 vCPUs (AMD EPYC).", "r²SCAN single point, at the higher cutoff and on the finer mesh, in our DFT code (271 atoms): 492 s on 32 vCPUs (AMD EPYC)."]}